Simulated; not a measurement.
{"formula": "SrSnV2O8", "space_group": "C2/c", "property": "point defect", "of": {"defect": "Al on Sn's site"}, "method": {"name": "r²SCAN supercell at one k-point, searched from several starting structures in PBEsol, relaxed in VASP, given its energies by single points in our DFT code, corrected for its size, and set against HSE06's band edges", "program": "VASP 6.6.1 for the supercells' structures, with our DFT code for their energies, our DFT code for the band edges and the permittivity, and pydefect 0.10.1 for the correction", "known_error": "Twenty-four acceptors' levels were 0.26 eV from measured ones on average, and mostly too deep, and localised holes were up to 0.8 eV too deep; formation energies were 0.5 eV off for Schottky and Frenkel pairs, nearly all in halides, and a like calculation of neutral oxygen vacancies was 0.8 eV off. All those tests but the oxygen vacancies' had VASP's energies for the supercells, and not our DFT code's. The cells weren't relaxed again in our DFT code, which would usually change the energies only slightly. A capture's relaxation and emission peak are more sensitive to that."}, "notes": ["Charges from +1 to −1 were calculated, in a supercell of 96 atoms whose images lie 10.3 Å apart. There, at one mean-value k-point, away from Γ, VASP relaxed ten defect structures with PBEsol, and then, with r²SCAN, the best at each charge that the defect held. A relaxation stops, often at its first step in the second functional, once it is predicted to gain under 4 meV more in the first or 8 meV in the second, and that gain is counted. One that runs out of steps may have up to 50 meV left. The size correction (after Kumagai and Oba) uses a static permittivity of 7.3 to 10.4 by axis.", "This Al has no valence electron left to give once the defect's charge is −1, so at +1 the further holes are on the host's atoms. Only the nearest neighbours are listed, so longer bonds may be left out. In such a compound of V, HSE06's gap may be too wide as well as too narrow, and the levels' depths err with it. The edges' error also passes into the formation energies of charged states, and of those with a shallow or localised carrier.", "The remaining notes are on the crystal's structure and ground state.", "In our tests on thirteen oxides of pentavalent V, the gap in r²SCAN was from 13% narrower than the measured one to 30% wider, and more often wider."], "caution": "Some of these results are doubtful; see the notes after them.", "values": {"host_band_gap_eV": 4.86, "stable_charges": null, "transition_levels": [{"charges": "+1/0", "above_valence_band_eV": null, "below_conduction_band_eV": null}, {"charges": "0/-1", "above_valence_band_eV": null, "below_conduction_band_eV": null}], "formation_energy_with_fermi_level_at_valence_band_top_eV": {"+1": null, "0": 1.96, "-1": 3.28}, "formation_energy_with_fermi_level_in_mid_gap_eV": 0.85, "growth_for_these_energies": {"favours_the_defect": "most", "chemical_potentials_from_elements_at_0_K_eV": {"Al": -6.66, "Sn": -3.41}, "in_equilibrium_with": ["O₂ gas at 1000 K and 1 bar", "solid AlVO₄ from the Materials Project", "solid Sr₂V₂O₇ from the Materials Project"]}, "unpaired_electrons": {"+1": null, "0": 1, "-1": 0}, "capture_of_a_carrier": {"charge_before": 0, "captures": "electron", "zero_phonon_line_eV": 3.54, "relaxation_energy_eV": 0.88, "mean_phonon_energy_meV": 79, "huang_rhys_factor": 11.1, "classical_barrier_to_nonradiative_capture_eV": 2.02, "emission_peak_if_radiative_eV": 2.66, "emission_width_at_300_K_eV": 0.65}}, "structure": {"cell": {"a": 16.718, "b": 5.669, "c": 8.583, "beta": 118.91}, "sites": [["Sr", "4e", 0, 0.6724, 0.25], ["Sn", "4c", 0.25, 0.25, 0], ["V", "8f", 0.1404, 0.2327, 0.2611], ["O", "8f", 0.0396, 0.2804, 0.087], ["O", "8f", 0.1375, 0.0408, 0.8557], ["O", "8f", 0.1589, 0.4722, 0.4033], ["O", "8f", 0.2254, 0.2254, 0.2083]], "relaxed_in": "r²SCAN", "starting_structure": "a guess, made by putting other elements into another crystal's structure, and relaxing or resizing it with learned potentials"}, "ground_state": {"method": "r²SCAN", "program": "our DFT code", "energy_above_hull_meV_per_atom": 0, "magnetic_order": "none"}, "notes_on_the_results": {"notes": ["Aligned by the mean electrostatic potential, HSE06's valence-band top lies 0.72 eV below r²SCAN's, and its conduction-band bottom 0.49 eV above r²SCAN's, whose gap is 3.65 eV with the supercell's settings. These values leave out spin–orbit coupling, which hardly changes the ground state's gap. Unless it is said below, a deep level stays put while those edges move, so its depth changes by that edge's shift.", "The formation energies and levels are from single points in our DFT code with r²SCAN, at the same k-point, on the structures that VASP relaxed: the perfect cell's and the defect's at charges of +1, 0 and −1, and also as the trapped hole distorts it. The elements' energies are our DFT code's too, as the chemical potentials are. The structures, the spins, the orbitals that decide which states count and the relaxation that follows a capture are VASP's. So are r²SCAN's own gap and band edges above, and the energy by which the perfect crystal traps a carrier, which therefore compares only roughly with the energies here.", "The level (+1/0) isn't settled, since if the localised hole comes out too deep, it comes out too near the valence band. At the level (0/−1) the hole is localised on a single O (one with 1 Al, 1 Sr and 1 V neighbours). Its energy is taken from the orbital that it empties, in the distorted cell with that orbital filled, since r²SCAN would spread it out, and moves with the valence-band top from r²SCAN to HSE06.", "At a charge of −1, it has 6 O at 1.87 to 1.94 Å, where Sn had 6 O at 2.02 to 2.07 Å. At a charge of +1, it has 5 O at 1.79 to 1.95 Å, where Sn had 6 O at 2.02 to 2.07 Å (of which 1 O is now 2.31 Å away), and lies 0.3 Å off the site, and one O atom has moved 1.0 Å off its site, and two O have formed a bond of 1.47 Å. At a charge of 0 the defect has the localised hole. 56% of its orbital is on one O, with 22% in all on two more O nearby. The first O's bond to V, of 1.74 Å, lengthens by 0.10 Å, its bond to Al, of 1.92 Å, lengthens by 0.06 Å, and its bond to Sr, of 2.56 Å, lengthens by 0.10 Å.", "At a charge of 0 the defect can capture an electron from the conduction-band bottom, which frees 3.54 eV. The atoms then move, by 2.5 amu^½ Å in mass-weighted distance, and give 0.88 eV to phonons, so the emission peaks at 2.66 eV. Of that relaxation, 0.28 eV is the correction for the cell's size, mostly for the ions' polarisation beyond it. The motion and its forces are only those within the cell. By the forces that set off that motion, the phonons' mean energy is 79 meV, and so the Huang–Rhys factor is 11. That makes the band 0.62 eV wide at half its height in the cold, and 0.65 eV at 300 K. The two states' parabolas cross 2.0 eV up, which is the classical barrier to capture without light. Any error in HSE06's gap passes into these energies. Stiff modes rule the phonons' mean energy, so the Huang–Rhys factor is a lower bound. The electron is taken from its band's edge, though by this method it first traps itself in this crystal, by 0.58 eV, which would lower the zero-phonon line by as much. In our tests in GaN, this method's emission peaks were 0.15 to 0.9 eV too low.", "By this method a hole also traps itself in the perfect crystal, by 0.51 eV, so no more than the rest of its depth binds it to the defect.", "O₂ is taken as no richer than at 1000 K and 1 bar, and all else is at 0 K. With the Fermi level less than 1.58 eV below the conduction-band bottom its energy is below zero, so it would form until it had pushed the Fermi level back.", "With two or more holes, this defect may have a lower structure than the search found, since two O atoms can then bond, and not every pair was tried. So the values that this is likeliest to change aren't given, and the others are for the structures that were found."]}, "run_times": {"this_property": ["Our DFT code, HSE06 single point with band energies (24 atoms, 16 k-points, bands at 2 k-points): 61 s on 16 vCPUs (Intel Xeon).", "Our DFT code, r²SCAN single point with band energies (24 atoms, 60 k-points, bands at 4 k-points): 9 s on 16 vCPUs (Intel Xeon).", "Our DFT code, r²SCAN DFPT Γ-point phonons, permittivity and Born charges with their ground state (24 atoms, 24 k-points, further k-points of its own for the field's response): 54 s on 16 vCPUs (Intel Xeon).", "pydefect, finite-size charge corrections, 19 runs: 2 to 5 s each on 4 vCPUs (AMD EPYC), summing to 55 s.", "Our DFT code, r²SCAN single point, 5 runs (96 atoms, 1 k-point): from 82 s to 3.2 min (spin-polarised) on 4 vCPUs (Intel Xeon), summing to 9.2 min.", "Our DFT code, r²SCAN single point with band energies (24 atoms, 60 k-points, bands at 14 k-points): 47 s on 4 vCPUs (Intel Xeon).", "Its runs, timed or not, include those on the perfect crystal, and any on an element, but not those behind its hull of competing phases."]}}